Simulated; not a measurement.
{"formula": "Hf2Fe3Ru", "space_group": "P6_3/mmc", "property": "electric field gradients and quadrupole couplings", "method": {"name": "r²SCAN", "program": "dft", "known_error": "In our tests on 74 crystals, none a known magnet or with a U, 83 quadrupole couplings lay typically 10% from the measured ones, but small ones can be far off, and in four salts with nearly degenerate d orbitals Fe's Mössbauer splittings were mostly 1.6 to 3 times too large."}, "notes": ["The gradients are for atoms at rest. Vzz is the tensor's principal value of largest size. A coupling is the size of eQVzz/h, for the isotope's tabulated quadrupole moment Q (Stone, IAEA, INDC(NDS)-0833, 2021).", "Spin–orbit coupling is left out, which can move the gradients at and beside Hf. In our tests it moved some heavy elements' by next to nothing, and Bi's in Bi₂Se₃ by over half.", "The gradients are those of the magnetic state, whose order, uneven filling of the orbitals or slight distortion can give a site a gradient or an asymmetry that the structure's symmetry forbids. Where it makes a site's atoms differ, the largest is given. An NQR line leaves out the hyperfine field of that order, which would split it.", "The remaining notes are on the crystal's structure and ground state.", "r²SCAN puts the magnetic metals Cr, Fe and Co too low in energy beside many of their compounds, so one that has been made can seem unstable, most of all where that element is among its competing phases.", "r²SCAN can give a metal moments that are too large, or that the real one lacks, and can choose the wrong order."], "caution": "Some of these results are doubtful; see the notes after them.", "structure": {"cell": {"a": 4.979, "c": 8.347}, "sites": [["Hf", "4f", "1/3", "2/3", 0.0625], ["Fe", "6h", 0.8296, 0.6592, 0.25], ["Ru", "2a", 0, 0, 0]], "relaxed_in": "r²SCAN", "starting_structure": "a calculated one from the Alexandria database"}, "values": {"sites": {"Hf": {"Vzz_1e21_V_per_m2": 1.27, "asymmetry": 0.0, "Vzz_axis": "along c (towards a neighbouring Hf)", "isotope": "177Hf", "quadrupole_coupling_size_MHz": 104, "highest_NQR_line_MHz": 22.2}, "Fe": {"Vzz_1e21_V_per_m2": -3.53, "asymmetry": 0.59}, "Ru": {"Vzz_1e21_V_per_m2": -5.0, "asymmetry": 0.0, "isotope": "101Ru", "quadrupole_coupling_size_MHz": 55.6, "highest_NQR_line_MHz": 16.7}}}, "ground_state": {"method": "r²SCAN", "program": "dft", "energy_above_hull_meV_per_atom": 110, "magnetic_order": "ferromagnetic"}, "notes_on_the_results": {"notes": ["At Fe and Ru, a coarser mesh of k-points may change the gradient by up to a quarter, or by 0.04 × 10²¹ V/m² where it is small."]}, "run_times": {"this_property": ["r²SCAN single point with electric field gradients, 2 runs (12 atoms, spin-polarised): 43 s (600 k-points) and 84 s (1,352 k-points) on 16 vCPUs (Intel Xeon)."]}}